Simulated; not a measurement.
{"formula": "RbFeRhAs2", "space_group": "I-4m2", "property": "magnetic ground state among collinear orders", "method": {"name": "r²SCAN", "program": "dft", "known_error": "On metals of V to Ni other than oxides and halides in our tests, it told rightly whether a magnet has a net moment or is an antiferromagnet in 82 of 96, made strong magnets' net moments 14% too large on average, and gave moments to 13 of 22 that have no magnetic order. Its competing phases and elements may have used any of our builds. Put on one zero, their energies agreed within 0.13 meV per atom in nine of ten, but about one magnetic run in fifty ended in another state."}, "notes": ["The moments are spins alone, and a site's is that within a sphere whose radius is about 0.4 of its atom's shortest bond.", "r²SCAN puts the magnetic metals Cr, Fe and Co too low in energy beside many of their compounds, so one that has been made can seem unstable, most of all where that element is among its competing phases.", "Plain r²SCAN's moments in the antiferromagnetic metals that we tested were about right where the measured ones are large, but 1 to 2 μB too high where those are about 2 μB or less. Plain r²SCAN also gives moments, small or large, to many metals that have no magnetic order."], "caution": "Some of these results are doubtful; see the notes after them.", "values": {"magnetic_order": "antiferromagnetic", "kind_of_order_is_decided_in_this_method": true, "net_moment_μB_per_formula_unit": 0.0, "site_moments_μB": {"Fe": [2.67, -2.67]}, "list_of_orders": [{"order": "the ground state's order (spins opposed in all of the Fe–Fe pairs at 4.04 Å and half at 7.56 Å)", "energy_meV_per_magnetic_atom": -258}, {"order": "spins opposed in half of the Fe–Fe pairs at 4.04 Å and half at 7.56 Å", "energy_meV_per_magnetic_atom": -137}, {"order": "spins opposed in none of the Fe–Fe pairs at 4.04 Å and all at 7.56 Å", "energy_meV_per_magnetic_atom": -0.6}, {"order": "parallel spins", "energy_meV_per_magnetic_atom": 0}]}, "structure": {"cell": {"a": 4.025, "c": 13.975}, "sites": [["Rb", "2a", 0, 0, 0], ["Fe", "2c", 0, 0.5, 0.25], ["Rh", "2d", 0, 0.5, 0.75], ["As", "4e", 0, 0, 0.3448]], "relaxed_in": "r²SCAN", "starting_structure": "a calculated one from the Open Quantum Materials Database"}, "ground_state": {"method": "r²SCAN", "program": "dft", "energy_above_hull_meV_per_atom": 49}, "notes_on_the_results": {"notes": ["By their coarse meshes of k-points, the list's energies can be several meV off.", "Spins are opposed in all of the Fe–Fe pairs at 4.03 Å and in none at 5.69 Å. The spins form alternating (110) layers, 2.8 Å apart.", "This is the lowest state found from six collinear starts. The list's distances and energies, per Fe, are from rougher runs with fewer k-points, on the structure relaxed from parallel spins. With the two compared states relaxed and with the full k-points, this state lies 267 meV per Fe below parallel spins. The list leaves out the state without moments, which lies at +275.", "The ground state's bands, in r²SCAN, touch or overlap only slightly, and that functional can close a real gap."]}}